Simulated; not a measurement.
{"formula": "C6H20FeN14O8", "space_group": "P-1", "property": "orbital make-up of the electronic states", "method": {"name": "r²SCAN+rVV10, with Löwdin's projections of the states", "program": "our DFT code", "known_error": "In our tests on 61 crystals, our DFT code and VASP agreed within 0.05 eV on a centre and 1 point on a share nine times in ten, but another choice of orbitals often changes a share by 10 to 60% of itself, and typically moves a centre by 0.1 eV, or by 0.3 for an early metal's d and 0.7 for a metal's p."}, "notes": ["Our DFT code projects the states on free atoms' orbitals, made orthogonal by Löwdin's method, and our own script averages over energy, so counts and shares are approximate.", "A shell's centre is the mean energy of the middle 80% of its filled states, over all its element's atoms, and its marks are the means around their 10% and 90% points. Its count includes its share of the bonds, so a formally empty shell has one too.", "Energies are from the valence-band top, and states are counted down to −12 eV. A shell may have gaps between its marks, so its centre is a mean and needn't be a level. Weight in a distant band can pull a mark far out, and the centre too.", "The shares of the highest filled and the lowest empty state are means over any states that are degenerate with them. Those within 0.3 eV can differ, since a flatter band nearby can outweigh that state.", "The rest of the states lies in shells that aren't named, such as most elements' outer s, or in no orbital, as between the atoms. Most metals' empty p shells aren't projected on, so their neighbours' counts and shares take in part of that weight.", "The remaining notes are on the crystal's structure and ground state.", "Without a U, the gap in r²SCAN+rVV10 of a compound with moments on an open d shell can be several times too narrow.", "r²SCAN+rVV10 can choose the wrong magnetic order, or give one to a crystal that really has none."], "caution": "The crystal's structure or ground state is in some doubt; see the notes after the results.", "values": {"filled_shells": {"Fe 3d": {"electrons_per_atom": 6.1, "centre_eV": -3.09, "lower_mark_eV": -6.5, "upper_mark_eV": -0.3}, "C 2p": {"electrons_per_atom": 1.9, "centre_eV": -7.24, "lower_mark_eV": -10.5, "upper_mark_eV": -3.8}, "O 2p": {"electrons_per_atom": 5.0, "centre_eV": -6.52, "lower_mark_eV": -10.3, "upper_mark_eV": -4.0}, "N 2p": {"electrons_per_atom": 2.9, "centre_eV": -6.12, "lower_mark_eV": -10.2, "upper_mark_eV": -3.9}, "H 1s": {"electrons_per_atom": 0.4, "centre_eV": -9.52, "lower_mark_eV": -10.6, "upper_mark_eV": -6.9}}, "shares_within_0.3_eV_of_the_valence_band_top_percent": {"Fe 3d": 88, "C 2p": 6, "N 2p": 4, "the rest": 1}, "shares_within_0.3_eV_of_the_conduction_band_bottom_percent": {"Fe 3d": 39, "C 2p": 32, "N 2p": 24, "H 1s": 1, "O 2p": 1, "the rest": 3}, "shares_of_the_highest_filled_state_percent": {"Fe 3d": 89, "C 2p": 6, "N 2p": 3, "the rest": 1}, "shares_of_the_lowest_empty_state_percent": {"Fe 3d": 86, "C 2p": 5, "N 2p": 5, "O 2p": 1, "H 1s": 1, "the rest": 2}, "other_spins_edge_below_the_valence_band_top_eV": 1.48, "other_spins_edge_above_the_conduction_band_bottom_eV": 0.2, "top_and_bottom_have_opposite_spins": false}, "structure": {"cell": {"a": 6.359, "b": 7.405, "c": 10.585, "alpha": 104.14, "beta": 94.81, "gamma": 110.7}, "sites": [["Fe", "1a", 0, 0, 0], ["C", "2i", 0.1253, 0.2874, 0.2896], ["C", "2i", 0.2288, 0.5885, 0.2662], ["C", "2i", 0.27, 0.5668, 0.4966], ["O", "2i", 0.1944, 0.0877, 0.6359], ["O", "2i", 0.2113, 0.1761, 0.899], ["O", "2i", 0.2699, 0.9471, 0.094], ["O", "2i", 0.3643, 0.6394, 0.9662], ["N", "2i", 0.0971, 0.2695, 0.1626], ["N", "2i", 0.1625, 0.4599, 0.1477], ["N", "2i", 0.2087, 0.4872, 0.3593], ["N", "2i", 0.2524, 0.4505, 0.5763], ["N", "2i", 0.3301, 0.5831, 0.6974], ["N", "2i", 0.354, 0.7628, 0.5611], ["N", "2i", 0.3899, 0.7669, 0.6888], ["H", "2i", 0.086, 0.1661, 0.3346], ["H", "2i", 0.2129, 0.1434, 0.8032], ["H", "2i", 0.2087, 0.1969, 0.5964], ["H", "2i", 0.2648, 0.0028, 0.5869], ["H", "2i", 0.2635, 0.5355, 1.0006], ["H", "2i", 0.2902, 0.7506, 0.2894], ["H", "2i", 0.3108, 0.839, 0.0411], ["H", "2i", 0.3382, 0.5889, 0.869], ["H", "2i", 0.3713, 0.2496, 0.9476], ["H", "2i", 0.4025, 0.0426, 0.1622]], "relaxed_in": "r²SCAN+rVV10", "starting_structure": "a measured one from the Crystallography Open Database"}, "ground_state": {"method": "r²SCAN+rVV10", "program": "our DFT code", "energy_above_hull_meV_per_atom": 207, "magnetic_order": "ferromagnetic", "kind_of_order_is_decided_in_this_method": false}, "notes_on_the_results": {"notes": ["What a shell has below the lowest energy that is counted, as in the 2s bands of N, O and F, is left out, so its count can be short. That limit may run through a band here, so the marks and centres of C 2p, O 2p, N 2p and H 1s may depend on it.", "The remaining notes are on the crystal's structure and ground state.", "Its volume ends 6% smaller than in the measured structure from which it began. The calculation leaves out thermal and zero-point expansion.", "The magnetic order is undecided, since the lowest states are too close to rank with confidence."]}, "run_times": {"this_property": ["Our DFT code, r²SCAN+rVV10 single point with density of states (49 atoms, 60 k-points, 540-point k-mesh for the density of states, spin-polarised): 7.1 min on 16 vCPUs (AMD EPYC)."]}}